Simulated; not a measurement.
{"formula": "Ba2SnTeSe5", "space_group": "Cmc2_1", "property": "electric field gradients and quadrupole couplings", "method": {"name": "r²SCAN+rVV10", "program": "dft", "known_error": "In our tests on 74 crystals, 83 quadrupole couplings of various elements lay typically 10% from the measured ones, and within 25% four times in five, though small ones can be far off."}, "notes": ["The gradients are for atoms at rest. Vzz is the tensor's principal value of largest size. A coupling is the size of eQVzz/h, for the isotope's tabulated quadrupole moment Q (Stone, IAEA, INDC(NDS)-0833, 2021). A site's number counts its element's sites in the structure's order.", "Spin–orbit coupling is left out, which can move the gradients at and beside Sn and Te. In our tests it moved some heavy elements' by next to nothing, and Bi's in Bi₂Se₃ by over half."], "caution": "Some of these results are doubtful; see the notes after them.", "values": {"sites": {"Ba1": {"Vzz_1e21_V_per_m2": 6.11, "asymmetry": 0.2, "Vzz_axis": "at 67° to its shortest bond (to Se)", "isotope": "137Ba", "quadrupole_coupling_size_MHz": 34.9, "highest_NQR_line_MHz": 17.5}, "Ba2": {"Vzz_1e21_V_per_m2": 6.36, "asymmetry": 0.19, "Vzz_axis": "at 89° to its shortest bond (to Se)", "isotope": "137Ba", "quadrupole_coupling_size_MHz": 36.3, "highest_NQR_line_MHz": 18.3}, "Sn": {"Vzz_1e21_V_per_m2": -7.25, "asymmetry": 0.91}, "Te": {"Vzz_1e21_V_per_m2": -65.5, "asymmetry": 0.09}, "Se1": {"Vzz_1e21_V_per_m2": 35.5, "asymmetry": 0.2}, "Se2": {"Vzz_1e21_V_per_m2": 44.5, "asymmetry": 0.55}, "Se3": {"Vzz_1e21_V_per_m2": 28.6, "asymmetry": 0.18}, "Se4": {"Vzz_1e21_V_per_m2": 43.7, "asymmetry": 0.11}, "Se5": {"Vzz_1e21_V_per_m2": 24.8, "asymmetry": 0.19}}}, "structure": {"cell": {"a": 4.782, "b": 18.131, "c": 12.909}, "sites": [["Ba", "4a", 0, 0.1084, 0], ["Ba", "4a", 0, 0.1337, 0.366], ["Sn", "4a", 0, 0.4404, 0.2591], ["Te", "4a", 0, 0.2158, 0.6445], ["Se", "4a", 0, 0.0329, 0.6758], ["Se", "4a", 0, 0.29, 0.0486], ["Se", "4a", 0, 0.3158, 0.3538], ["Se", "4a", 0, 0.3552, 0.6806], ["Se", "4a", 0, 0.4837, 0.9283]], "relaxed_in": "r²SCAN+rVV10", "starting_structure": "a calculated one from the Alexandria database"}, "ground_state": {"method": "r²SCAN+rVV10", "program": "dft", "energy_above_hull_meV_per_atom": 72, "magnetic_order": "none"}, "notes_on_the_results": {"notes": ["At Sn, Te, Se1, Se2, Se3, Se4 and Se5, a coarser mesh of k-points may change the gradient by up to a quarter, or by 0.04 × 10²¹ V/m² where it is small.", "Where the asymmetry is near 1, Vzz's sign and axis say little.", "The remaining notes are on the crystal's structure and ground state.", "The crystal's relaxation moved far from the starting structure."]}, "run_times": {"this_property": ["r²SCAN+rVV10 single point with electric field gradients, 2 runs (18 atoms): 52 s (180 k-points) and 75 s (432 k-points) on 16 vCPUs (AMD EPYC)."]}}